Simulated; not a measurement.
{"material": "amorphous SiO₂/largely crystalline HfO₂ with an oxide layer of 50% La and 50% Na, at 10.9×10¹⁴ cations/cm²", "family": "thinner and thicker dipole layers between amorphous silica and largely crystalline hafnia", "design": {"dopant": "Na", "codopant": "La", "share": 50, "cations": 12}, "added_cations_1e14_per_cm2": {"La": 5.44, "Na": 5.44}, "method": "Learned potentials made this structure. NEP89 quenched the two films, and PET-MAD relaxed them, and then, with every mass set to 25 u, melted the middle of the stack at 5000 K, held it at 3200 K for 4.5 ps, cooled it to 1400 K in 9 ps and then to 100 K, and relaxed it. r²SCAN at 500 eV (PAW, Γ point, dipole correction) then relaxed it for up to 12 steps, towards 0.12 eV/Å. Atoms tagged 0 stayed where the potentials put them, and those tagged 2 moved as one body. The undoped stacks' and crystalline oxides' values were calculated beforehand in the DFT code, with the same PAW files. A threshold shift is the vacuum step of a blank, which is the same stack with a layer of HfO₂, less this stack's. The blank's layer has as many cations as this one. What HSE06 adds to the blank is taken from a blank with eight. No cell was tested for whether bonds still join the silica to the hafnia.", "check_against_measurements": "At this dose the method failed its check. With La, Al and Y, mean shifts from the blank were 0.37 V off, where predicting no shift gives 0.29, though the three came out in the measured order. From the stack with no layer, which wasn't the check's zero, they were 0.20 V off. The measured values were interpolated or scaled from other doses, and the other elements and quantities are unchecked at this one. Measured with La alone, in other stacks: −55 mV for each 10¹⁴/cm² (Suarez-Segovia et al., IEEE Electron Device Letters), and −0.35 V from a cap of unknown dose (Sato et al., VLSI Symposium 2008). No measured shift was compared for Na.", "limits": "There is no silicon channel, gate metal or fixed charge, and the layer was put at the interface by hand. The potentials have no explicit long-range electrostatics. PET-MAD's energies favour large dipoles more than r²SCAN's do, so it probably exaggerates differences between layers. The slab's free faces can set its gap. The melt's height is fixed by an assumed volume for each oxide, which the added thickness mostly repeats.", "note": "This is one small glass. Its step scatters from glass to glass by 0.6 to 1.2 V, depending on the layer, so only the mean of many is a prediction. A state's shares are as the DFT code divides it among the atoms, and another division would give other shares.", "zero_of_the_shifts": "The blank only adds HfO₂ to HfO₂, which should shift nothing, yet its vacuum step lies 0.41 ± 0.05 V from that of the stack with no layer, for an unknown cause. So the zero of these shifts is unsure by about that much, and those from the blank were mostly more negative than the measured ones.", "threshold_shift_of_all_cells_V": {"mean": -1.613, "standard_error": 0.081, "cells": 126, "mean_from_the_stack_with_no_layer": -1.198}, "r2SCAN": {"vacuum_step_hafnia_less_silica_eV": -0.221, "slab_gap_eV": 3.913, "highest_filled_state_shares": {"O": 0.95, "Si": 0.0, "Hf": 0.03, "La": 0.01, "Na": 0.01}, "lowest_empty_state_shares": {"O": 0.62, "Si": 0.17, "Hf": 0.02, "La": 0.12, "Na": 0.07}, "threshold_shift_V": -0.863, "largest_force_left_eV_per_angstrom": 0.112, "dopants": {"La": {"effective_coordination_number": 4.92, "oxygen_bond_angstrom": 2.405, "share_of_its_oxygens_on_Si": 0.27, "share_of_its_oxygens_on_Hf": 0.64}, "Na": {"effective_coordination_number": 4.14, "oxygen_bond_angstrom": 2.381, "share_of_its_oxygens_on_Si": 0.41, "share_of_its_oxygens_on_Hf": 0.63}}, "Si_O_Si_bridges": 45, "oxygens_on_one_Si": 7, "O_O_bonds": 0}, "structure_from_the_learned_potentials": {"cell_angstrom": [10.5, 10.5, 30.0], "elements": "O O O Si O O Si O O Si Si Si O O Si Si O Si O Si O Si Si Si O O Si O Si O O O Si Si O O Si O O Si O O Si O O O O O O O O O O Si O Si Si O O Si O O O O O O O O Si O O O O O O O Hf Hf Hf Hf Hf Hf O Hf O Hf O O O O Hf O Hf O O O Hf O O Hf O O O O O O Hf Hf O O O O Hf Hf O O O O O O O O O O Hf O O O O O Hf Hf Hf Hf O Hf O Hf O O O O O Hf La O O O La O O Na Na La O La O La O Na La Na O O O O Na Na", "tags": "100100001000001110111101111100100010100001000010111100110001100001110101211222212111111212221122221122111111212121212111212221212211222212121221111111111111111111111111", "positions_angstrom": [[2.236, 8.419, 11.388], [1.394, 6.51, 7.463], [8.62, 4.161, 5.206], [1.19, 7.217, 11.104], [8.257, 10.079, 8.745], [5.277, 7.773, 5.677], [3.845, 8.242, 6.245], [9.301, 0.424, 6.644], [4.278, 2.117, 10.106], [4.896, 7.31, 8.956], [1.675, 0.043, 8.831], [8.517, 4.153, 8.334], [9.757, 8.275, 7.377], [2.667, 0.768, 7.794], [7.205, 9.304, 9.982], [5.379, 3.101, 11.066], [5.646, 1.97, 12.293], [6.628, 7.547, 6.531], [4.214, 6.119, 9.737], [2.583, 9.999, 11.734], [4.058, 4.074, 11.47], [5.624, 0.346, 12.097], [4.367, 3.67, 6.248], [5.745, 9.181, 14.657], [8.319, 8.443, 10.803], [6.543, 4.22, 11.668], [8.058, 4.747, 11.363], [10.494, 7.343, 12.201], [2.022, 5.938, 6.08], [6.277, 7.185, 8.098], [5.721, 8.54, 9.862], [3.202, 4.806, 6.114], [3.911, 0.792, 6.784], [8.727, 9.536, 7.295], [6.435, 2.814, 9.677], [3.847, 7.892, 7.849], [8.86, 7.698, 12.162], [3.892, 2.138, 5.826], [4.679, 3.568, 7.838], [0.535, 7.675, 8.184], [0.061, 2.708, 6.374], [5.661, 0.672, 17.267], [7.195, 4.681, 5.876], [7.486, 8.92, 6.464], [1.434, 8.998, 8.427], [0.747, 5.16, 5.364], [8.653, 8.548, 13.507], [3.81, 9.864, 6.003], [0.358, 7.143, 9.711], [6.777, 0.066, 10.95], [5.897, 7.746, 13.951], [2.094, 5.862, 11.346], [7.202, 4.192, 7.414], [10.064, 4.243, 6.025], [8.176, 6.208, 12.132], [5.062, 6.356, 13.756], [5.148, 2.332, 8.766], [7.341, 6.294, 5.815], [0.371, 0.977, 8.63], [3.72, 5.61, 11.216], [2.069, 0.236, 10.376], [2.702, 7.331, 5.491], [9.688, 4.899, 7.477], [8.979, 2.593, 8.45], [5.714, 4.137, 5.398], [9.051, 3.66, 12.003], [4.582, 6.497, 12.221], [8.363, 4.891, 9.758], [9.943, 1.676, 7.499], [6.983, 9.244, 15.73], [5.21, 1.019, 7.78], [4.216, 10.138, 11.83], [9.953, 0.858, 24.794], [8.872, 2.501, 18.097], [3.578, 1.854, 20.429], [1.204, 3.251, 22.778], [2.956, 4.668, 23.26], [1.204, 2.006, 24.366], [8.21, 7.25, 24.369], [8.636, 10.376, 14.765], [6.456, 4.669, 23.259], [8.138, 8.877, 20.6], [2.758, 1.082, 17.561], [8.219, 5.68, 20.44], [1.808, 2.536, 15.301], [2.708, 0.399, 19.435], [4.398, 4.212, 18.882], [8.215, 8.5, 22.787], [1.124, 9.533, 19.008], [1.205, 5.779, 22.979], [9.956, 9.914, 23.272], [1.207, 8.5, 22.786], [1.152, 3.294, 20.617], [6.806, 7.321, 20.39], [9.96, 8.546, 24.749], [2.955, 8.548, 24.742], [8.205, 2.003, 24.364], [2.953, 3.301, 24.735], [6.377, 2.278, 19.536], [6.974, 2.135, 17.568], [9.954, 3.299, 24.74], [4.704, 0.53, 22.976], [0.99, 1.474, 20.031], [8.321, 5.387, 18.561], [9.256, 1.166, 13.428], [9.922, 9.769, 21.15], [4.989, 3.254, 20.506], [4.862, 8.428, 20.7], [4.707, 5.783, 22.971], [3.016, 5.707, 17.22], [6.453, 3.3, 24.73], [6.568, 4.59, 21.127], [2.953, 9.916, 23.268], [3.582, 7.382, 16.318], [2.96, 6.106, 24.788], [4.537, 9.536, 19.058], [8.207, 0.526, 22.98], [7.752, 1.397, 15.714], [9.507, 7.328, 20.478], [5.358, 7.568, 17.216], [2.955, 0.86, 24.791], [9.898, 4.376, 21.027], [1.203, 0.528, 22.981], [4.702, 3.256, 22.776], [6.455, 9.917, 23.268], [6.444, 9.805, 21.186], [6.457, 6.106, 24.787], [2.875, 9.422, 21.083], [8.211, 3.251, 22.778], [8.208, 5.779, 22.976], [6.123, 9.376, 17.731], [2.801, 5.579, 19.259], [4.704, 2.006, 24.36], [4.708, 7.252, 24.366], [9.956, 6.104, 24.792], [9.957, 4.666, 23.264], [7.964, 9.393, 18.618], [1.207, 7.251, 24.37], [1.449, 4.001, 18.742], [6.458, 8.548, 24.74], [2.818, 4.457, 21.081], [4.706, 8.505, 22.784], [6.453, 0.86, 24.788], [0.954, 8.419, 20.644], [0.275, 2.816, 13.49], [1.294, 6.906, 19.36], [10.146, 10.041, 15.972], [6.023, 3.494, 16.523], [9.956, 4.283, 17.166], [4.285, 9.319, 15.324], [1.921, 0.056, 13.076], [8.48, 1.709, 10.574], [10.119, 0.714, 18.384], [7.225, 3.192, 14.251], [9.906, 6.448, 16.14], [3.499, 3.221, 16.879], [1.851, 8.322, 16.272], [2.042, 0.105, 15.498], [3.665, 6.429, 14.6], [0.825, 7.094, 14.429], [10.284, 8.039, 17.51], [7.888, 6.712, 14.868], [4.033, 6.803, 20.147], [9.348, 3.795, 14.91], [6.176, 10.336, 13.56], [6.042, 5.217, 14.262], [8.299, 2.256, 20.755], [6.091, 5.511, 17.914]]}, "structure_after_r2SCAN": {"cell_angstrom": [10.5, 10.5, 30.0], "elements": "O O O Si O O Si O O Si Si Si O O Si Si O Si O Si O Si Si Si O O Si O Si O O O Si Si O O Si O O Si O O Si O O O O O O O O O O Si O Si Si O O Si O O O O O O O O Si O O O O O O O Hf Hf Hf Hf Hf Hf O Hf O Hf O O O O Hf O Hf O O O Hf O O Hf O O O O O O Hf Hf O O O O Hf Hf O O O O O O O O O O Hf O O O O O Hf Hf Hf Hf O Hf O Hf O O O O O Hf La O O O La O O Na Na La O La O La O Na La Na O O O O Na Na", "tags": "100100001000001110111101111100100010100001000010111100110001100001110101211222212111111212221122221122111111212121212111212221212211222212121221111111111111111111111111", "positions_angstrom": [[2.137, 8.421, 11.398], [1.394, 6.51, 7.463], [8.62, 4.161, 5.206], [1.134, 7.193, 11.094], [8.257, 10.079, 8.745], [5.277, 7.773, 5.677], [3.845, 8.242, 6.245], [9.301, 0.424, 6.644], [4.239, 2.107, 10.071], [4.896, 7.31, 8.956], [1.675, 0.043, 8.831], [8.517, 4.153, 8.334], [9.757, 8.275, 7.377], [2.667, 0.768, 7.794], [7.182, 9.295, 9.982], [5.327, 3.069, 11.056], [5.561, 1.928, 12.278], [6.628, 7.547, 6.531], [4.206, 6.08, 9.667], [2.494, 9.996, 11.734], [4.01, 4.051, 11.423], [5.547, 0.303, 12.08], [4.367, 3.67, 6.248], [5.591, 9.094, 14.606], [8.288, 8.42, 10.789], [6.492, 4.178, 11.637], [8.004, 4.706, 11.333], [10.422, 7.261, 12.177], [2.022, 5.938, 6.08], [6.277, 7.185, 8.098], [5.692, 8.531, 9.859], [3.202, 4.806, 6.114], [3.911, 0.792, 6.784], [8.727, 9.536, 7.295], [6.427, 2.764, 9.684], [3.847, 7.892, 7.849], [8.79, 7.634, 12.142], [3.892, 2.138, 5.826], [4.679, 3.568, 7.838], [0.535, 7.675, 8.184], [0.061, 2.708, 6.374], [5.419, 0.555, 17.124], [7.195, 4.681, 5.876], [7.486, 8.92, 6.464], [1.434, 8.998, 8.427], [0.747, 5.16, 5.364], [8.563, 8.458, 13.49], [3.81, 9.864, 6.003], [0.317, 7.137, 9.692], [6.711, 0.042, 10.94], [5.788, 7.684, 13.876], [2.066, 5.858, 11.259], [7.202, 4.192, 7.414], [10.064, 4.243, 6.025], [8.095, 6.161, 12.093], [4.981, 6.285, 13.672], [5.148, 2.332, 8.766], [7.341, 6.294, 5.815], [0.371, 0.977, 8.63], [3.681, 5.582, 11.14], [2.042, 0.242, 10.367], [2.702, 7.331, 5.491], [9.688, 4.899, 7.477], [8.979, 2.593, 8.45], [5.714, 4.137, 5.398], [9.012, 3.622, 11.938], [4.556, 6.473, 12.122], [8.322, 4.905, 9.736], [9.943, 1.676, 7.499], [6.82, 9.14, 15.688], [5.21, 1.019, 7.78], [4.126, 10.117, 11.824], [9.654, 0.703, 24.686], [8.605, 2.378, 18.067], [3.274, 1.732, 20.357], [0.905, 3.096, 22.67], [2.658, 4.513, 23.151], [0.905, 1.851, 24.257], [7.911, 7.095, 24.261], [8.437, 10.292, 14.697], [6.157, 4.514, 23.15], [7.855, 8.757, 20.502], [2.513, 0.962, 17.486], [7.925, 5.565, 20.347], [1.722, 2.39, 15.157], [2.426, 0.275, 19.358], [4.119, 4.076, 18.789], [7.916, 8.345, 22.678], [0.851, 9.408, 18.908], [0.907, 5.624, 22.87], [9.658, 9.76, 23.164], [0.908, 8.345, 22.677], [0.865, 3.163, 20.519], [6.518, 7.207, 20.272], [9.661, 8.392, 24.64], [2.656, 8.394, 24.634], [7.906, 1.848, 24.256], [2.655, 3.146, 24.626], [6.059, 2.128, 19.425], [6.724, 2.015, 17.481], [9.656, 3.144, 24.631], [4.406, 0.375, 22.867], [0.71, 1.349, 19.928], [8.005, 5.254, 18.479], [8.99, 1.058, 13.303], [9.64, 9.632, 21.045], [4.701, 3.117, 20.411], [4.577, 8.3, 20.591], [4.408, 5.628, 22.862], [2.789, 5.57, 17.095], [6.154, 3.145, 24.621], [6.28, 4.448, 21.019], [2.654, 9.762, 23.16], [3.377, 7.224, 16.188], [2.661, 5.951, 24.679], [4.27, 9.432, 18.959], [7.908, 0.372, 22.871], [7.563, 1.304, 15.656], [9.227, 7.21, 20.337], [5.123, 7.465, 17.107], [2.656, 0.705, 24.682], [9.606, 4.252, 20.918], [0.904, 0.373, 22.872], [4.404, 3.102, 22.667], [6.156, 9.763, 23.159], [6.152, 9.671, 21.078], [6.158, 5.952, 24.678], [2.584, 9.282, 20.979], [7.912, 3.096, 22.669], [7.909, 5.625, 22.867], [5.87, 9.272, 17.658], [2.525, 5.451, 19.146], [4.405, 1.851, 24.251], [4.409, 7.098, 24.257], [9.657, 5.95, 24.683], [9.658, 4.511, 23.155], [7.711, 9.313, 18.529], [0.908, 7.096, 24.262], [1.17, 3.876, 18.644], [6.159, 8.394, 24.631], [2.523, 4.351, 20.972], [4.407, 8.35, 22.675], [6.154, 0.705, 24.68], [0.665, 8.284, 20.542], [0.18, 2.601, 13.439], [1.018, 6.78, 19.235], [9.964, 9.989, 15.883], [5.83, 3.396, 16.432], [9.706, 4.174, 17.162], [4.106, 9.206, 15.213], [1.773, 0.092, 13.023], [8.439, 1.666, 10.639], [9.812, 0.566, 18.339], [7.147, 3.107, 14.197], [9.65, 6.33, 16.088], [3.312, 3.077, 16.78], [1.642, 8.157, 16.15], [1.862, -0.052, 15.469], [3.554, 6.293, 14.467], [0.554, 6.938, 14.421], [10.035, 7.951, 17.425], [7.701, 6.669, 14.867], [3.788, 6.678, 19.978], [9.271, 3.628, 14.878], [6.074, 10.267, 13.536], [5.971, 5.154, 14.175], [8.012, 2.188, 20.606], [5.802, 5.405, 17.847]]}, "run_times": ["melt and quench of 2 cells with the learned potential PET-MAD, 64 runs (168 atoms): 3,001 to 10,819 s each on 4 vCPUs (AMD EPYC, Intel Xeon).", "r²SCAN relaxation, 126 runs (168 atoms): 140 to 1,086 s each on 16 vCPUs (AMD EPYC, Intel Xeon).", "HSE06 single point, 4 runs (168 atoms): 629 to 934 s each on 16 vCPUs (AMD EPYC, Intel Xeon)."]}